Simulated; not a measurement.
{"formula": "Cs2TcBr6", "space_group": "Fm-3m", "property": "magnetocrystalline anisotropy and orbital moments", "method": {"name": "r²SCAN with spin–orbit coupling, in the projected form, by second variation", "program": "dft", "known_error": "On insulators with first-row d³ or high-spin d⁵ ions in our tests, it missed the measured anisotropy by up to 0.35 meV per magnetic atom. On eight of those in the DFT code, second variation missed by up to 0.13 meV, which was half of that crystal's measured value, and gave the wrong sign for one with a tiny anisotropy. r²SCAN has no unique form for spins that can tilt. On 60 random magnets with small cells, in the DFT code but with older PAW data and coarser k-meshes, the spin–orbit part in its multicollinear form, which we trust less, differed from the projected form's by a median of 21%, and had the other sign for 6. In the projected form, second variation came within 10% of self-consistent runs for 56 of the 58 of those that had both."}, "notes": ["With 4d and 5d ions we have set three insulators against measurements, whose sizes are uncertain by a factor of two or three. For SrRu₂O₆ and NaOsO₃ r²SCAN gave the measured easy axis, but a smaller size, by up to about five times, or fifteen with canting left out. For (NH₄)₂ReF₆, with rubidium standing in for its ammonium, it gave about twice the size that a powder's susceptibility suggests, and the other sign.", "The anisotropy is for 0 K, and includes the dipolar energy. We haven't tested the orbital moments against measurements.", "The remaining notes are on the crystal's structure and ground state.", "Without a U, the gap in r²SCAN+rVV10 of a compound with moments on an open d shell can be several times too narrow.", "r²SCAN+rVV10 can choose the wrong magnetic order, or give one to a crystal that really has none."], "values": {"anisotropy_constant_MJ_per_m3": 0.003, "anisotropy_energy_meV_per_magnetic_atom": 0.0057, "easy_axis": "c", "direction_is_clear_of_the_known_error": false, "orbital_moments_μB": {"spins along c": {"Tc": 0.031, "Br": 0.003}, "spins along a": {"Tc": 0.031, "Br": 0.003}}}, "structure": {"cell": {"a": 10.627}, "sites": [["Cs", "8c", 0.25, 0.25, 0.25], ["Tc", "4a", 0, 0, 0], ["Br", "24e", 0.2377, 0, 0]], "relaxed_in": "r²SCAN+rVV10", "starting_structure": "a calculated one, made by putting other elements into a structure from the Materials Project or the Crystallography Open Database and relaxing it with the learned potential PET-OMat"}, "ground_state": {"method": "r²SCAN+rVV10", "program": "dft", "energy_above_hull_meV_per_atom": 0, "magnetic_order": "antiferromagnetic"}, "notes_on_the_results": {"notes": ["In the calculated order, spins are opposed in 2/3 of the Tc–Tc pairs at 7.51 Å and in none at 10.63 Å. The real crystal's pattern can be another.", "Spin–orbit coupling is added to the collinear state by second variation. In r²SCAN the spin moments within atomic spheres are Tc ±2.22, Br ±0.03 μB. Without spin–orbit coupling, and on a rough k-mesh, the gap is about 1.9 eV.", "The easy axis comes out as c. Spins at right angles to it, along a, cost 0.0057 meV per magnetic atom more, so K = 0.0030 MJ/m³, to within about 0.0018 from the k-points and their smearing. K is too near its error, so which direction is easier isn't settled. The order has less symmetry than the crystal, and this is for the domain whose spins are reversed by the shortest step along [011] and kept by that along [110].", "In meV per magnetic atom, the energy along a less that along c is made of +0.0109 from spin–orbit coupling in second variation and −0.0053 from the dipolar fields between the atoms (without a sample's shape). Half the change in each element's spin–orbit energy is Cs +0.0059, Tc +0.0111, Br −0.0090. That splits what two elements cause together equally between them, and would add up to the first part if second order were exact.", "Orbital moments are means over a site's atoms, projected on orthogonalised (Löwdin) atomic orbitals, in second variation, and positive where parallel to the atom's spin.", "The dipolar part is summed over the spin density of the run without spin–orbit coupling. It leaves out each atom's field on itself, taking an atom to be all the points that lie nearest to it.", "In its projected form, r²SCAN sees the spin density only along the direction that is being tested, so a tilt of the spins away from that direction has no exchange field.", "The finest k-mesh has 216 points, with a smearing of 0.05 eV. The directions are compared by their free energies at that smearing. The PAW data and the cutoff, of 528 eV, are the defaults of the DFT code."]}, "run_times": {"this_property": ["r²SCAN single point (18 atoms, 3×3×3 k-mesh, spin-polarised): 15 s on 8 vCPUs (Intel Xeon).", "NumPy and SciPy, dipolar sum over the spin density: 18 s on 8 vCPUs (Intel Xeon).", "r²SCAN single point with force-theorem magnetic anisotropy, continued from the converged state (18 atoms, 3×3×3 k-mesh, 6×6×6 k-mesh for the non-self-consistent bands, spin-polarised): 1.7 min on 8 vCPUs (Intel Xeon).", "Together these used 18 vCPU-minutes."]}}